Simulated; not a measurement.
{"formula": "Ba2Sr5Ca2", "space_group": "C2/m", "property": "a calculation that gave no result", "of": {"calculation": "the analysis of the shells"}, "method": {"name": "the analysis of the shells, for the crystal as relaxed in r²SCAN", "program": "dft"}, "caution": "The crystal's structure or ground state is in some doubt; see the notes after the results.", "structure": {"cell": {"a": 20.107, "b": 4.174, "c": 12.422, "beta": 102.39}, "sites": [["Ba", "4i", 0.4949, 0, 0.3162], ["Sr", "2a", 0, 0, 0], ["Sr", "4i", 0.1677, 0, 0.5552], ["Sr", "4i", 0.1763, 0, 0.2221], ["Ca", "4i", 0.1768, 0, 0.8921]], "relaxed_in": "r²SCAN", "starting_structure": "a calculated one from the Alexandria database"}, "ground_state": {"method": "r²SCAN", "program": "dft", "energy_above_hull_meV_per_atom": 61, "magnetic_order": "antiferromagnetic"}, "notes_on_the_results": {"notes": ["The DFT code has no result, since this run didn't finish.", "The remaining notes are on the crystal's structure and ground state.", "Only some starts reach its moments, and DFT often gives such a metal moments that the real one lacks, so this one's may not be real."]}, "run_times": {"this_calculation": ["r²SCAN single point with density of states (18 atoms, 9×9×9 k-mesh, 16×16×16 k-mesh for the density of states, spin-polarised): 91 min on 32 vCPUs (AMD EPYC).", "r²SCAN single point with density of states, with its SCF unconverged, 4 runs (18 atoms, 16×16×16 k-mesh for the density of states, spin-polarised): from 70 min (9×9×9 k-mesh) to 9.7 h (13×13×13 k-mesh) on 32 vCPUs, summing to 17 h.", "r²SCAN single point with density of states, out of memory, 2 runs (18 atoms, 16×16×16 k-mesh for the density of states, spin-polarised): 5 s (9×9×9 k-mesh) and 10 s (13×13×13 k-mesh) on 32 vCPUs.", "Together these used 579 vCPU-hours."]}}